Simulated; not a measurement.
{"formula": "MnAu2Zn3", "space_group": "Cmmm", "property": "altermagnetism and spin splitting", "method": {"name": "r²SCAN", "program": "dft", "known_error": "Its classing of a given order agreed with a second analysis for all 137 antiferromagnets in our tests, so it is as sure as the calculated order and structure."}, "notes": ["In the calculated order, spins are opposed in all of the Mn–Mn pairs at 3.88 Å and in none at 3.93 Å. The real crystal's pattern can be another.", "The values leave out spin–orbit coupling.", "The remaining notes are on the crystal's structure and ground state.", "r²SCAN can give a metal moments that are too large, or that the real one lacks, and can choose the wrong order."], "structure": {"cell": {"a": 3.928, "b": 11.969, "c": 3.877}, "sites": [["Mn", "2a", 0, 0, 0], ["Au", "4i", 0, 0.3388, 0], ["Zn", "2c", 0.5, 0, 0.5], ["Zn", "4j", 0, 0.1651, 0.5]], "relaxed_in": "r²SCAN", "starting_structure": "a calculated one from the Alexandria database"}, "values": {"is_altermagnet": false, "largest_spin_moment_within_a_sphere_μB": 3.94}, "ground_state": {"method": "r²SCAN", "program": "dft", "energy_above_hull_meV_per_atom": 25, "magnetic_order": "antiferromagnetic"}, "notes_on_the_results": {"notes": ["It isn't an altermagnet, since a translation takes one spin's atoms to the other's, which makes the two spins' bands the same at every k-point. None of the orders that were searched is one."]}}